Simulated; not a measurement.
{"formula": "FePd3", "space_group": "Pmmn", "property": "orbital make-up of the electronic states", "method": {"name": "r²SCAN, with Löwdin's projections of the states", "program": "our DFT code", "known_error": "In our tests on 61 crystals, our DFT code and VASP agreed within 0.05 eV on a centre and 1 point on a share nine times in ten, but another choice of orbitals often changes a share by 10 to 60% of itself, and typically moves a centre by 0.1 eV, or by 0.3 for an early metal's d and 0.7 for a metal's p."}, "notes": ["Our DFT code projects the states on free atoms' orbitals, made orthogonal by Löwdin's method, and our own script averages over energy, so counts and shares are approximate.", "A shell's centre is the mean energy of the middle 80% of its filled states, over all its element's atoms, and its marks are the means around their 10% and 90% points. Its count includes its share of the bonds, so a formally empty shell has one too.", "Energies are from the Fermi level, and states are counted down to −12 eV. A shell may have gaps between its marks, so its centre is a mean and needn't be a level. Weight in a distant band can pull a mark far out, and the centre too.", "Densities of states are of both spins, and are converged to about 5%, except beside narrow peaks and in dips. Those at the Fermi level are averaged over about 0.1 eV, so beside a steep edge they take in its tail.", "The rest of the states lies in shells that aren't named, such as most elements' outer s, or in no orbital, as between the atoms. Most metals' empty p shells aren't projected on, so their neighbours' counts and shares take in part of that weight.", "The remaining notes are on the crystal's structure and ground state.", "r²SCAN puts the magnetic metals Cr, Fe and Co too low in energy beside many of their compounds, so one that has been made can seem unstable, most of all where that element is among its competing phases.", "r²SCAN can give a metal moments that are too large, or that the real one lacks, and can choose the wrong order."], "caution": "The crystal's structure or ground state is in some doubt; see the notes after the results.", "structure": {"origin_choice": 2, "cell": {"a": 4.412, "b": 5.508, "c": 4.734}, "sites": [["Fe", "2a", 0.25, 0.25, 0.1709], ["Pd", "2b", 0.25, 0.75, 0.1633], ["Pd", "4e", 0.25, 0.001, 0.6715]], "relaxed_in": "r²SCAN", "starting_structure": "a calculated one from the Alexandria database"}, "values": {"filled_shells": {"Fe 3d": {"electrons_per_atom": 6.3, "centre_eV": -3.88, "lower_mark_eV": -5.4, "upper_mark_eV": -1.1}, "Pd 4d": {"electrons_per_atom": 9.4, "centre_eV": -2.91, "lower_mark_eV": -5.0, "upper_mark_eV": -0.9}}, "states_at_the_fermi_level_per_eV_per_atom": 0.42, "mean_states_per_eV_per_atom_in_ranges_from_the_fermi_level": {"−1.5 to 0 eV": 1.28, "−0.3 to 0 eV": 0.63, "0 to 0.3 eV": 0.48, "0 to 1.5 eV": 0.85}, "shares_at_the_fermi_level_percent": {"Pd 4d": 50, "Fe 3d": 24, "the rest": 27}, "states_at_the_fermi_level_per_eV_per_atom_of_its_element": {"Fe 3d": 0.39, "Pd 4d": 0.28}}, "ground_state": {"method": "r²SCAN", "program": "our DFT code", "energy_above_hull_meV_per_atom": 12, "magnetic_order": "ferromagnetic"}, "notes_on_the_results": {"notes": ["Within 1.5 eV of the Fermi level the density of states, per eV and atom and averaged over about 0.1 eV, is highest (1.90) at −1.25 eV. Within 1.5 eV of the Fermi level it is lowest (0.41) at +0.05 eV.", "The remaining notes are on the crystal's structure and ground state.", "Another structure of this formula, one from the Materials Project in space group Pm-3m, lies 10 meV per atom below the crystal."]}, "run_times": {"this_property": ["Our DFT code, r²SCAN single point with density of states (8 atoms, 448 k-points, 2,520-point k-mesh for the density of states, spin-polarised): 72 s on 16 vCPUs (AMD EPYC)."]}}